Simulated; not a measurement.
{"formula": "CaPdIn2", "space_group": "Cmcm", "property": "dilute substitutional solute", "of": {"solute": "Al"}, "method": {"name": "r²SCAN supercell, relaxed in a fixed cell and corrected for its strain", "program": "dft", "known_error": "In pure non-magnetic metals, plain r²SCAN missed 22 measured heats of solution by 0.13 eV on average and up to 0.5, 32 changes of volume by 0.6 Å³ and up to 3.8, with transition metals' the worst, and 18 bindings with a vacancy by 0.07 eV and up to 0.2, and all three heats at saturation were 0.3 to 0.7 eV too high; no compound was checked."}, "notes": ["One atom of Al took the place of one of In or Pd or Ca in a supercell of 48 atoms that repeats every 10.4 Å, and the atoms were relaxed in the fixed cell. Each of three unlike sites was calculated."], "structure": {"cell": {"a": 4.471, "b": 10.432, "c": 7.799}, "sites": [["Ca", "4c", 0, 0.0659, 0.25], ["Pd", "4c", 0, 0.7836, 0.25], ["In", "8f", 0, 0.3548, 0.0532]], "relaxed_in": "r²SCAN", "starting_structure": "a calculated one from the Materials Project"}, "values": {"replaces": "In", "heat_of_solution_from_its_element_eV": -0.43, "chemical_potential_of_the_replaced_atom_for_that_heat_from_its_element_eV": -0.55, "heat_of_solution_at_saturation_eV": 0.34, "change_of_volume_Å3_per_solute_atom": -5.5}, "ground_state": {"method": "r²SCAN", "program": "dft", "energy_above_hull_meV_per_atom": 0, "magnetic_order": "none"}, "notes_on_the_results": {"notes": ["Its heat of solution on In is −0.43 eV, counted from fcc Al (space group Fm-3m), so dissolving it gives off heat. That is for the growth of the host that favours the solute most, with a chemical potential, counted from the element at 0 K, of −0.55 eV for In, in equilibrium with solid CaPdIn from the Materials Project. The heat would be 0.32 eV on Pd and 0.56 eV on Ca, in the growth that favours each. So those differences needn't be site preferences. The Al prefers the site of In to that of Pd by 1.17 eV where the host is grown poorest in In, the site of In to that of Pd by 0.76 eV where it is poorest in Pd, and the site of In to that of Pd by 0.41 eV where it is poorest in Ca. At saturation the heat on In is 0.34 eV, with chemical potentials, counted from the elements at 0 K, of −0.77 eV for Al and −0.55 eV for In, in equilibrium with solid CaIn₂ from the Materials Project, solid CaPdIn from the Materials Project and solid PdAl from the Materials Project. The higher the heat at saturation, the less dissolves.", "With the Al on In, relaxing moves the nearest atoms: 3 Pd by 0.11 Å inwards; 4 In by 0.02 Å inwards on average. The Al ends 0.18 Å off the site, and as nearest neighbours has 3 Pd at 2.60 to 2.64 Å, 4 In at 3.00 to 3.25 Å and 1 Ca at 3.24 Å. By the cell's stress and the host's bulk modulus, each atom of Al would shrink the crystal by 5.5 Å³, or 24% of a mean atom's volume. This state has no moments, and no run started with one on the solute.", "On Pd the Al would change the volume by +5.2 Å³, and has 6 In at 2.82 to 2.89 Å and 3 Ca at 3.08 to 3.24 Å. On Ca it would change the volume by −9.6 Å³, and has 3 Pd at 2.62 to 2.91 Å and 10 In at 3.28 to 3.54 Å.", "No site between the atoms was calculated. Each cell was relaxed again after the Al had been pushed 0.3 Å off its place, so that no symmetry could hold it. That gained no more than 0.02 eV. A lower form may still have been missed. Zero-point motion and the entropy of vibrations are left out."]}, "run_times": {"this_property": ["Choice of a supercell: 2 s on 16 vCPUs (AMD EPYC).", "r²SCAN single point, 9 runs: from 33 s (8 atoms, 864 k-points) to 2.9 min (48 atoms, 144 k-points) on 16 vCPUs (AMD EPYC), summing to 11 min.", "r²SCAN relaxation in a fixed cell, 9 runs (48 atoms, 16 k-points): from 30 s (4 steps) to 69 s (5 steps) on 16 vCPUs (AMD EPYC), summing to 6.4 min.", "Together these used 4.6 vCPU-hours.", "Its runs, timed or not, include those on the perfect crystal, but not any shared ones behind its elements' energies and its competing phases."]}}